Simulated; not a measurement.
{"formula": "Ni3Pd2Pt3", "space_group": "C2/m", "property": "electric field gradients and quadrupole couplings", "method": {"name": "r²SCAN", "program": "our DFT code", "known_error": "These runs use our DFT code's usual PAW data, as the ground state did."}, "notes": ["The gradients are for atoms at rest. Vzz is the tensor's principal value of largest size. A coupling is the size of eQVzz/h, for the isotope's tabulated quadrupole moment Q (Stone, IAEA, INDC(NDS)-0833, 2021). A site's number counts its element's sites in the structure's order.", "Spin–orbit coupling is left out, which can move the gradients at and beside Pt. In our tests it moved some heavy elements' by next to nothing, and Bi's in Bi₂Se₃ by over half.", "The gradients are those of the magnetic state, whose order, uneven filling of the orbitals or slight distortion can give a site a gradient or an asymmetry that the structure's symmetry forbids. Where it makes a site's atoms differ, the largest is given. An NQR line leaves out the hyperfine field of that order, which would split it.", "The remaining notes are on the crystal's structure and ground state.", "r²SCAN can give a metal moments that are too large, or that the real one lacks, and can choose the wrong order."], "caution": "Some of these results are doubtful; see the notes after them.", "values": {"sites": {"Ni1": {"Vzz_1e21_V_per_m2": 2.29, "asymmetry": 0.13, "isotope": "61Ni", "quadrupole_coupling_size_MHz": 8.96, "highest_NQR_line_MHz": 4.49}, "Ni2": {"Vzz_1e21_V_per_m2": -2.18, "asymmetry": 0.42, "isotope": "61Ni", "quadrupole_coupling_size_MHz": 8.54, "highest_NQR_line_MHz": 4.39}, "Pd": {"Vzz_1e21_V_per_m2": 0.93, "asymmetry": 0.48, "isotope": "105Pd", "quadrupole_coupling_size_MHz": 14.9, "highest_NQR_line_MHz": 4.28}, "Pt1": {"Vzz_1e21_V_per_m2": -2.07, "asymmetry": 0.75, "Vzz_axis": "at 63° to its shortest bond (to Ni)"}, "Pt2": {"Vzz_1e21_V_per_m2": 2.76, "asymmetry": 0.97, "Vzz_axis": "along a (towards a neighbouring Ni)"}}}, "structure": {"cell": {"a": 5.334, "b": 10.915, "c": 4.588, "beta": 124.33}, "sites": [["Ni", "2a", 0, 0, 0], ["Ni", "4h", 0, 0.3776, 0.5], ["Pd", "4g", 0, 0.2504, 0], ["Pt", "2b", 0, 0.5, 0], ["Pt", "4h", 0, 0.1224, 0.5]], "relaxed_in": "r²SCAN", "starting_structure": "a calculated one from the Alexandria database"}, "ground_state": {"method": "r²SCAN", "program": "our DFT code", "energy_above_hull_meV_per_atom": 49, "magnetic_order": "ferromagnetic"}, "notes_on_the_results": {"notes": ["At Pt1, a coarser mesh of k-points changes the gradient by 7%.", "At Pt2, a coarser mesh of k-points changes the gradient by 6%.", "By Löwdin's projections in our DFT code, Pt1's d orbitals hold 9.01 electrons, and dxy + dx²−y² − (dxz + dyz)/2 − dz² is +0.09, with z along the axis of Vzz; Pt2's d orbitals hold 9.03 electrons, and dxy + dx²−y² − (dxz + dyz)/2 − dz² is −0.02, with z along the axis of Vzz. These counts move charge from anions to cations, so they compare only between sites with like neighbours, and to about 0.03 electron. A positive imbalance makes Vzz more positive, but uneven p orbitals, which aren't counted, often outweigh it.", "The gradient at Pd, Pt1 and Pt2 is what is left of large parts that cancel. In our repeats of gradients over 0.3 × 10²¹ V/m² that passed our other checks, our DFT code's and VASP's sizes differed by over a quarter at 3 of 36 sites of Pd.", "The gradient at Ni1 and Ni2 is less sure than the known error says. In our repeats of gradients over 0.3 × 10²¹ V/m² that passed our other checks, our DFT code's and VASP's sizes differed by over a quarter at 17 of 48 sites of Ni, against 4% of the sites of most other elements.", "At Ni1, Ni2 and Pd, a coarser mesh of k-points may change the gradient by up to a quarter, or by 0.04 × 10²¹ V/m² where it is small.", "We haven't compared a gradient at Pt1 and Pt2 with measurement, so the known error doesn't cover it.", "Where the asymmetry is near 1, Vzz's sign and axis say little."]}, "run_times": {"this_property": ["Our DFT code, r²SCAN single point with electric field gradients (8 atoms, 3,888 k-points, spin-polarised): 6.5 min on 16 vCPUs (Intel Xeon).", "Our DFT code, r²SCAN single point with electric field gradients on a coarser k-mesh as a check (8 atoms, 1,728 k-points, spin-polarised): 5.0 min on 16 vCPUs (Intel Xeon).", "Our DFT code, r²SCAN single point (8 atoms, 825 k-points, spin-polarised): 70 s on 16 vCPUs (AMD EPYC).", "Together these used 3.4 vCPU-hours."]}}